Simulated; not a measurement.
{"formula": "LiV3O8", "space_group": "P2_1/m", "property": "the optical frequencies, with the atoms that move in each", "method": {"name": "lattice dynamics at Γ, starting from the crystal as relaxed in BEEF-vdW", "program": "VASP 6.6.1", "run_in": "BEEF-vdW", "as_run": ["VASP calculated the vibrations at Γ from displacements in BEEF-vdW, for the relaxed crystal."], "in_general": "The harmonic frequencies at the zone centre of the primitive cell are calculated in the ground state's own method and magnetic order, for a metal or an insulator. They leave out the longitudinal shift, anharmonicity and the rest of the zone, so they can't show that a crystal is stable. Against 15 or more crystals' measurements, r²SCAN's and HSE06's highest frequency was typically 2 or 3% off, more if soft. Our DFT code gives the force constants, or VASP the forces on displaced atoms, from which our own scripts take them. The scripts impose the crystal's symmetry and the acoustic sum rule, and find the modes."}, "notes": ["VASP calculated the vibrations at Γ from displacements in BEEF-vdW, for the relaxed crystal."], "caution": "Some of these results are doubtful; see the notes after them.", "values": {"lowest_optical_vibration_at_Γ_in_cm⁻¹": -97, "highest_vibration_at_Γ_without_the_longitudinal_shift_in_cm⁻¹": 1021}, "structure": {"cell": {"a": 6.871, "b": 3.576, "c": 11.997, "beta": 104.86}, "sites": [["Li", "2e", 0.1784, 0.25, 0.1786], ["V", "2e", 0.6953, 0.25, 0.0374], ["V", "2e", 0.7289, 0.25, 0.3088], ["V", "2e", 0.8707, 0.25, 0.5807], ["O", "2e", 0.052, 0.25, 0.4285], ["O", "2e", 0.1821, 0.25, 0.6759], ["O", "2e", 0.3944, 0.25, 0.96], ["O", "2e", 0.5047, 0.25, 0.226], ["O", "2e", 0.6734, 0.25, 0.4519], ["O", "2e", 0.7681, 0.25, 0.6872], ["O", "2e", 0.8189, 0.25, 0.9383], ["O", "2e", 0.868, 0.25, 0.1707]], "relaxed_in": "BEEF-vdW", "starting_structure": "a calculated one from the Materials Project"}, "notes_on_the_results": {"notes": ["Optical vibrations at Γ in cm⁻¹, each with the element that has the largest share of its kinetic energy: 97i (95% Li), 97i (94% Li), 51 (79% V), 66 (73% V), 68 (61% O), 76 (52% V), 83 (67% V), 103 (63% V), 122 (76% V), 135 (50% V), 135 (43% O), 158 (71% Li), 161 (45% Li), 161 (65% V), 179 (52% O), 189 (63% O), 197 (78% O), 201 (50% O), 210 (53% O), 219 (72% O), 236 (76% O), 238 (61% O), 239 (81% O), 242 (94% O), 243 (76% O), 247 (52% Li), 255 (80% O), 259 (48% O), 260 (66% O), 261 (78% O), 268 (86% O), 279 (45% O), 279 (81% O), 282 (65% O), 290 (82% O), 295 (63% O), 303 (93% O), 306 (90% O), 308 (90% O), 311 (81% O), 322 (73% O), 373 (82% O), 375 (86% O), 416 (97% O), 425 (94% O), 431 (88% O), 451 (97% O), 456 (82% O), 461 (87% O), 468 (82% O), 480 (85% O), 486 (85% O), 515 (100% O), 538 (75% O), 562 (69% O), 574 (99% O), 592 (67% O), 611 (99% O), 683 (87% O), 694 (81% O), 702 (97% O), 782 (74% O), 794 (82% O), 933 (75% O), 953 (75% O), 967 (75% O), 968 (75% O), 1007 (74% O), 1021 (74% O). In a polar crystal these are the transverse frequencies.", "An imaginary frequency means that in BEEF-vdW the crystal would distort along that vibration. Moving the atoms along the vibration at 97i cm⁻¹ would lower the space group to P-1.", "With an imaginary vibration, no element's frequency in step with its copies is given, nor the root mean square of all."], "on_the_method": {"caveats": ["An imaginary frequency means that in BEEF-vdW the crystal would distort along that vibration."]}}, "run_times": {"this_calculation": ["VASP, BEEF-vdW forces in one displaced cell for Γ phonons, 48 runs (24 atoms, 60 k-points): 4.6 to 18 min each on 16 vCPUs, summing to 7.5 h."]}}